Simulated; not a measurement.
{"formula": "RbTiNbO5", "space_group": "Pnma", "property": "effective masses", "method": {"name": "r²SCAN without spin–orbit coupling or phonons, as the bare bands' conductivity masses, averaged over each edge's carriers at 300 K", "program": "The DFT code and BoltzTraP2 26.3.1", "known_error": "We have no test on bands as narrow as its holes', whose masses depend strongly on the functional, and whose real carriers often hop as small polarons, while in our tests the electrons' masses of 12 semiconductors were 8% off HSE06's."}, "notes": ["A carrier's mass is the harmonic mean over directions.", "The distance to the next band is the least at one k-point, among the states within 0.1 eV of the edge.", "Values are capped at 50 mₑ. A heavier mass is only rough, and the interpolation's noise can make it far too light.", "Coordinates of k are in the reciprocal axes of the conventional cell.", "The remaining notes are on the crystal's structure and ground state.", "In a wide-gap oxide of Ti, V, Nb, Ta, Mo or W, the gap in r²SCAN is typically 0 to 15% below the measured edge of absorption, by our tests."], "values": {"electron_mass_mₑ": 1.6, "electron_masses_by_direction_mₑ": {"along b": 0.73, "along a": 1.9, "along c": "over 50"}, "electron_density_of_states_mass_mₑ": 2.9, "effective_density_of_conduction_states_at_300_K_per_cm3": 1.2e+20, "conduction_bottom_at": "Γ", "distance_to_the_next_conduction_band_eV": 0.0, "hole_mass_mₑ": 6.8, "hole_masses_by_direction_mₑ": {"along b": 2.9, "along a": 10, "along c": "over 50"}, "hole_density_of_states_mass_mₑ": 16, "effective_density_of_valence_states_at_300_K_per_cm3": 1.5e+21, "valence_top_at": "zone-boundary point k = (0.5, 0.5, 0)", "distance_to_the_next_valence_band_eV": 0.0}, "structure": {"cell": {"a": 6.454, "b": 3.807, "c": 19.049}, "sites": [["Rb", "4c", 0.2149, 0.25, 0.1938], ["Ti", "4c", 0.1804, 0.25, 0.5328], ["Nb", "4c", 0.2269, 0.25, 0.894], ["O", "4c", 0.0315, 0.25, 0.6163], ["O", "4c", 0.1587, 0.25, 0.8035], ["O", "4c", 0.2641, 0.25, 0.4234], ["O", "4c", 0.3556, 0.25, 0.0099], ["O", "4c", 0.4324, 0.25, 0.5706]], "relaxed_in": "r²SCAN", "starting_structure": "a calculated one from the Materials Project"}, "ground_state": {"method": "r²SCAN", "program": "dft", "energy_above_hull_meV_per_atom": 0, "magnetic_order": "none"}, "notes_on_the_results": {"notes": ["Electrons, whose edge lies at Γ: 0.73 mₑ along b, 1.95 along a and 870 along c, with a harmonic mean of 1.60. Their density-of-states mass, with all bands and valleys, is 2.91 mₑ. Two bands meet at the edge, to within 5 meV.", "Holes, whose edge lies at the zone-boundary point k = (0.5, 0.5, 0): 2.93 mₑ along b, 10.4 along a and 210 along c, with a harmonic mean of 6.79. Their density-of-states mass, with all bands and valleys, is 15.6 mₑ. Four bands meet at the edge, to within 5 meV."]}, "run_times": {"this_property": ["r²SCAN single point with band energies, 5 runs (32 atoms, 18 k-points): from 22 s (bands at 36 k-points) to 2.8 min (bands at 320 k-points) on 16 vCPUs, summing to 6.4 min.", "r²SCAN single point with band energies (32 atoms, 18 k-points, bands at 1 k-point): 23 s on 4 vCPUs (Intel Xeon).", "BoltzTraP2, band interpolation and Boltzmann transport (32 atoms, 13 bands, 454 irreducible k-points): 4 s on 4 vCPUs (AMD EPYC).", "Together these used 1.7 vCPU-hours."]}}